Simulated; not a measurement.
{"material": "amorphous Sb₃₉Ge₁₉Te₂₄Se₁₈", "family": "selector and phase-change alloys", "design": {"base": "Sb", "second": "Ge", "second_percent": 19, "third": "Se", "third_percent": 18, "fourth": "Te", "fourth_percent": 24}, "nominal_atomic_percent": {"Ge": 19.0, "Sb": 39.0, "Se": 18.0, "Te": 24.0}, "method": "One cell of this glass, which learned potentials quenched from the melt and DFT then relaxed. One cell's values scatter about the glass's. The melts were cooled under a load, which was chosen to bring six trial glasses near their measured densities. So fast a quench leaves more disorder than a real glass has, and the composition may really crystallise or unmix. VASP then calculated the cells in r²SCAN+rVV10 at one k-point, without spin. A cell counts as relaxed if no force is over 0.15 eV/Å. A learned potential proposes how the ions follow a strain or a field, and directions in which it slides are pinned. That can leave one cell's modulus a fifth too high. The moduli are Voigt's averages, an upper bound. Neighbours are counted within 0.4 Å of the sum of their covalent radii but not across four-membered rings, and their means are over the atoms. The mean bond length averages each kind of bond's median. The formation energy is from the elements' crystals and molecules, whose runs had their own cutoff and k-meshes, with no correction. The electrons' responses are plain r²SCAN's. The spectrum is of independent electrons on a finer mesh, with the empty bands raised by HSE06's shift. Tauc's line is fitted where α is 100,000 to 400,000 per cm. The index is at 1550 nm, from that spectrum alone. The index leaves out the defects' absorption, below the Tauc gap or under 0.25 eV in r²SCAN. A nearly gapless cell's index can be a fifth from the others'.", "check_against_measurements": {"summary": "Against measurements on chalcogenide films and glasses, this method's mean error, and its root-mean-square error in a change, were: density 3% low and 4% (32 cases, and 1 with no value); Young's modulus 14% low and 20% (32 cases); index 7% high and 11% (18 cases); dielectric constant κ 4% high and 24% (8 cases, and 2 with no value); Tauc gap 22% low and 29% (27 cases). Over amorphous materials of all sorts, they were 1% high and 2% for 50 bond lengths, and 1% high and 13% for 53 coordination numbers. Between like materials the Tauc gap did no better than predicting no change. There were too few cases to judge dielectric constant κ. No formation energy or thermal conductivity was compared.", "properties": {"density": {"bar": "met", "least_change_taken_as_resolved": "10%"}, "Young's modulus": {"bar": "missed, with an error in a change of 20%, against a bar of 13% and 44% for predicting no change", "least_change_taken_as_resolved": "22%"}, "refractive index": {"bar": "missed, with an error in a change of 11%, against a bar of 3.5% and 22% for predicting no change", "least_change_taken_as_resolved": "13%"}, "mean bond length": {"bar": "missed, with an error in a change of 2.7% among films, against a bar of 2% and 22% for predicting no change", "least_change_taken_as_resolved": "4%"}, "mean coordination number": {"bar": "missed, with an error in a change of 13% (15% among films), against a bar of 10% and 69% for predicting no change", "least_change_taken_as_resolved": "17%"}}, "failed": {"Tauc gap, between like materials": "an error in a change of 29%, against a bar of 9% and 24% for predicting no change"}}, "atoms_in_the_cell": {"Ge": 19, "Sb": 38, "Se": 18, "Te": 24}, "density_g_per_cm3": 5.57, "youngs_modulus_gpa": 26.315, "mean_coordination": 2.869, "mean_bond_length_angstrom": 2.735, "formation_energy_ev_per_atom": -0.004, "refractive_index": 4.69, "tauc_gap_ev": 0.522, "bulk_modulus_gpa": 18.627, "shear_modulus_gpa": 10.405, "hse06_gap_between_levels_at_gamma_ev": 0.584, "failures": ["It gave no response to a field. Its gap in r²SCAN is under 0.25 eV, which is too narrow for a finite field."], "structure_from_the_learned_potential": {"cubic_cell_side_angstrom": 14.523, "positions_angstrom": {"Ge": [[0.375, 3.012, 0.279], [6.97, 3.096, 13.087], [1.161, 10.704, 8.103], [5.115, 13.153, 2.618], [0.096, 4.861, 7.824], [13.285, 10.848, 0.733], [1.826, 12.158, 2.603], [0.936, 0.306, 4.263], [9.373, 12.089, 11.503], [8.659, 13.041, 4.859], [13.359, 14.376, 0.928], [8.029, 6.087, 6.59], [2.199, 10.11, 1.247], [9.406, 9.42, 5.52], [7.732, 4.642, 1.452], [5.53, 1.719, 11.634], [10.837, 5.201, 4.426], [12.568, 8.126, 13.177], [7.402, 4.512, 8.43]], "Sb": [[12.133, 4.793, 11.356], [4.898, 7.113, 1.067], [3.167, 12.385, 4.978], [7.322, 11.041, 5.997], [10.156, 3.897, 0.52], [4.103, 2.908, 9.699], [0.267, 1.385, 11.328], [10.997, 2.776, 3.035], [4.322, 5.372, 6.566], [2.72, 13.555, 11.804], [13.699, 5.026, 1.464], [9.242, 1.666, 13.459], [7.391, 14.471, 8.27], [1.843, 3.46, 12.599], [12.342, 0.158, 3.454], [5.102, 12.292, 10.56], [11.512, 10.397, 8.256], [12.825, 13.007, 8.552], [6.765, 7.749, 3.649], [8.286, 0.577, 1.478], [9.971, 12.941, 2.514], [9.554, 8.26, 10.985], [9.952, 1.245, 8.591], [0.929, 8.377, 2.84], [8.349, 10.761, 1.414], [7.37, 5.603, 12.093], [5.689, 9.358, 10.443], [7.194, 14.246, 11.092], [7.596, 4.845, 4.145], [0.392, 4.178, 4.016], [14.402, 7.927, 10.25], [1.47, 13.877, 0.578], [3.418, 8.739, 12.139], [4.617, 9.837, 0.097], [6.231, 10.685, 3.29], [8.889, 2.358, 5.09], [2.246, 7.439, 6.48], [5.996, 2.406, 7.514]], "Se": [[4.965, 4.638, 4.127], [0.742, 10.685, 13.909], [6.294, 7.823, 6.282], [5.842, 3.387, 0.673], [10.395, 3.958, 6.521], [12.254, 6.608, 9.499], [12.97, 1.769, 14.049], [4.644, 12.771, 8.159], [11.436, 10.6, 5.593], [3.033, 8.825, 4.242], [9.934, 7.5, 6.911], [3.189, 0.461, 5.197], [7.51, 6.905, 0.635], [9.305, 8.497, 3.304], [14.095, 8.954, 7.746], [10.498, 6.743, 12.98], [12.133, 8.812, 0.954], [3.978, 0.857, 13.227]], "Te": [[0.023, 5.763, 12.664], [13.405, 2.898, 9.384], [13.749, 1.979, 5.538], [0.332, 11.792, 10.318], [13.262, 6.225, 5.036], [9.16, 3.999, 10.308], [1.946, 1.776, 2.051], [1.856, 5.931, 1.73], [1.893, 6.121, 9.404], [13.831, 11.457, 3.198], [5.655, 5.906, 9.805], [2.169, 3.413, 6.789], [11.936, 12.685, 14.025], [7.54, 9.494, 12.602], [11.16, 14.13, 10.653], [11.536, 10.203, 11.567], [2.344, 0.574, 9.423], [10.63, 14.212, 6.28], [3.538, 9.652, 7.777], [8.738, 11.21, 9.025], [6.51, 0.026, 4.457], [6.708, 13.05, 0.32], [0.559, 12.383, 6.216], [4.316, 6.166, 12.974]]}}, "structure_relaxed_by_dft": {"cubic_cell_side_angstrom": 14.624, "positions_angstrom": {"Ge": [[0.374, 3.148, 0.316], [7.053, 2.914, 13.216], [1.166, 10.797, 8.032], [5.211, 13.238, 2.89], [0.217, 4.753, 7.874], [13.347, 10.954, 0.654], [1.758, 12.344, 2.503], [0.542, 0.465, 4.537], [9.477, 12.042, 11.583], [8.804, 13.125, 4.903], [13.466, 14.523, 0.705], [8.357, 6.041, 6.643], [2.217, 10.212, 1.257], [9.415, 9.463, 5.585], [7.691, 4.541, 1.49], [5.62, 1.593, 11.656], [10.834, 5.395, 4.353], [12.637, 8.207, 13.367], [7.521, 4.528, 8.514]], "Sb": [[12.272, 4.792, 11.447], [4.918, 7.166, 1.015], [3.095, 12.675, 4.843], [7.387, 11.151, 6.047], [10.138, 3.828, 0.589], [4.151, 2.87, 9.755], [0.3, 1.36, 11.496], [11.234, 2.884, 3.098], [4.485, 5.515, 6.765], [2.67, 13.629, 11.863], [13.707, 5.079, 1.636], [9.362, 1.544, 13.662], [7.374, 14.49, 8.329], [1.843, 3.526, 12.698], [12.548, 0.112, 3.186], [5.061, 12.329, 10.577], [11.657, 10.46, 8.206], [12.981, 13.126, 8.552], [6.742, 7.632, 3.725], [8.397, 0.417, 1.535], [10.09, 12.838, 2.528], [9.655, 8.262, 11.038], [9.99, 1.124, 8.619], [1.044, 8.528, 2.989], [8.179, 10.825, 1.503], [7.713, 5.348, 12.219], [5.73, 9.435, 10.52], [7.266, 14.133, 11.192], [7.567, 4.844, 4.178], [0.336, 4.483, 4.184], [14.463, 7.945, 10.232], [1.518, 14.174, 0.572], [3.402, 8.902, 12.183], [4.618, 9.908, 0.038], [6.155, 10.766, 3.49], [9.184, 2.425, 5.159], [2.323, 7.501, 6.55], [6.081, 2.401, 7.603]], "Se": [[4.93, 4.619, 4.324], [0.696, 10.435, 13.999], [6.453, 7.79, 6.313], [5.843, 3.263, 0.656], [10.533, 4.207, 6.531], [12.327, 6.557, 9.515], [13.056, 1.927, 14.108], [4.642, 12.954, 8.2], [11.446, 10.715, 5.581], [3.213, 8.805, 4.309], [10.087, 7.722, 7.101], [3.025, 0.595, 5.148], [7.505, 6.839, 0.637], [9.25, 8.554, 3.357], [14.211, 8.953, 7.711], [10.595, 6.77, 13.046], [11.941, 9.089, 0.919], [3.985, 0.834, 13.242]], "Te": [[0.03, 5.838, 12.715], [13.564, 2.87, 9.517], [13.713, 2.419, 5.684], [0.287, 11.78, 10.335], [13.195, 6.576, 4.906], [9.314, 3.809, 10.36], [1.813, 1.867, 2.158], [1.68, 6.227, 1.491], [1.935, 6.173, 9.455], [13.866, 11.715, 3.113], [5.762, 5.678, 10.133], [2.444, 3.423, 7.029], [12.182, 12.8, 13.853], [7.635, 9.564, 12.654], [11.239, 14.173, 10.678], [11.697, 10.178, 11.569], [2.354, 0.505, 9.499], [10.833, 14.32, 6.263], [3.57, 9.694, 7.885], [8.936, 11.241, 9.065], [6.672, 0.119, 4.563], [6.597, 13.157, 0.4], [0.459, 12.662, 6.241], [4.16, 6.307, 13.005]]}}, "run_times": ["melt and quench on a learned NEP in LAMMPS, and an anneal on PET-MAD-S 1.6, 6 runs (99 to 101 atoms): 716 to 1,007 s each on 4 vCPUs (AMD EPYC, Intel Xeon).", "r²SCAN+rVV10 relaxation in VASP, 6 runs (99 to 101 atoms): 645 to 1,759 s each on 16 vCPUs (AMD EPYC, Intel Xeon).", "a step, with no result, 4 runs: 105 to 6,996 s each on 16 vCPUs (AMD EPYC, Intel Xeon).", "r²SCAN+rVV10 elastic constants in VASP, 6 runs (99 to 101 atoms): 921 to 1,729 s each on 16 vCPUs (AMD EPYC, Intel Xeon).", "HSE06 levels in VASP, 4 runs (99 to 101 atoms): 154 to 231 s each on 16 vCPUs (AMD EPYC, Intel Xeon).", "r²SCAN optical spectrum in VASP, 4 runs (99 to 101 atoms): 444 to 1,294 s each on 16 vCPUs (AMD EPYC, Intel Xeon)."]}